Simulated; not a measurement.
{"formula": "Nb2RhTe6", "space_group": "C2/m", "property": "orbital make-up of the electronic states", "method": {"name": "r²SCAN+rVV10, with Löwdin's projections of the states", "program": "our DFT code", "known_error": "In our tests on 61 crystals, our DFT code and VASP agreed within 0.05 eV on a centre and 1 point on a share nine times in ten, but another choice of orbitals often changes a share by 10 to 60% of itself, and typically moves a centre by 0.1 eV, or by 0.3 for an early metal's d and 0.7 for a metal's p."}, "notes": ["Our DFT code projects the states on free atoms' orbitals, made orthogonal by Löwdin's method, and our own script averages over energy, so counts and shares are approximate.", "A shell's centre is the mean energy of the middle 80% of its filled states, over all its element's atoms, and its marks are the means around their 10% and 90% points. Its count includes its share of the bonds, so a formally empty shell has one too.", "Energies are from the Fermi level, and states are counted down to −12 eV, or −17 for Nb 4d, Te 5s and Te 5p. A shell may have gaps between its marks, so its centre is a mean and needn't be a level. Weight in a distant band can pull a mark far out, and the centre too.", "Densities of states are of both spins, and are converged to about 5%, except beside narrow peaks and in dips. Those at the Fermi level are averaged over about 0.1 eV, so beside a steep edge they take in its tail.", "The rest of the states lies in shells that aren't named, such as most elements' outer s, or in no orbital, as between the atoms. Most metals' empty p shells aren't projected on, so their neighbours' counts and shares take in part of that weight.", "These states are calculated without spin–orbit coupling, which would split Te 5p."], "structure": {"cell": {"a": 14.961, "b": 3.611, "c": 9.092, "beta": 104.17}, "sites": [["Rh", "2a", 0, 0, 0], ["Nb", "4i", 0.3166, 0, 0.6226], ["Te", "4i", 0.1275, 0, 0.5701], ["Te", "4i", 0.1798, 0, 0.1311], ["Te", "4i", 0.4943, 0, 0.2079]], "relaxed_in": "r²SCAN+rVV10", "starting_structure": "a calculated one from the Alexandria database"}, "values": {"filled_shells": {"Rh 4d": {"electrons_per_atom": 8.4, "centre_eV": -2.61, "lower_mark_eV": -4.7, "upper_mark_eV": -0.9}, "Nb 4d": {"electrons_per_atom": 4.3, "centre_eV": -2.15, "lower_mark_eV": -6.5, "upper_mark_eV": -0.3}, "Te 5s": {"electrons_per_atom": 1.8, "centre_eV": -11.25, "lower_mark_eV": -12.3, "upper_mark_eV": -7.5}, "Te 5p": {"electrons_per_atom": 4.1, "centre_eV": -2.93, "lower_mark_eV": -5.0, "upper_mark_eV": -0.8}}, "states_at_the_fermi_level_per_eV_per_atom": 0.46, "mean_states_per_eV_per_atom_in_ranges_from_the_fermi_level": {"−1.5 to 0 eV": 0.87, "−0.3 to 0 eV": 0.64, "0 to 0.3 eV": 0.43, "0 to 1.5 eV": 0.36}, "shares_at_the_fermi_level_percent": {"Te 5p": 48, "Nb 4d": 39, "Rh 4d": 8, "Te 5s": 2, "the rest": 3}, "states_at_the_fermi_level_per_eV_per_atom_of_its_element": {"Rh 4d": 0.35, "Nb 4d": 0.81, "Te 5s": 0.015, "Te 5p": 0.33}}, "ground_state": {"method": "r²SCAN+rVV10", "program": "our DFT code", "energy_above_hull_meV_per_atom": 66, "magnetic_order": "none"}, "notes_on_the_results": {"notes": ["Within 1.5 eV of the Fermi level the density of states, per eV and atom and averaged over about 0.1 eV, is highest (1.13) at −1.15 eV. Within 1.5 eV of the Fermi level it is lowest (0.25) at +1.30 eV."]}, "run_times": {"this_property": ["Our DFT code, r²SCAN+rVV10 single point with density of states (9 atoms, 400 k-points, 2,888-point k-mesh for the density of states): 81 s on 16 vCPUs (AMD EPYC)."]}}